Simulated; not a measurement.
{"step": "SiF2* → SiF* + F*", "face": "W(110)", "about": "Part of a network of reactions for the thermal atomic layer deposition of W on itself. The slab was cut from the crystal at rev-vdW-DF2's lattice (a = 3.172 Å), and is 6.7 Å thick, with its lowest 50% of atoms held. In rev-vdW-DF2's tests of this slab with Cl, CO and an adatom, a finer k-mesh than the energies' moved an energy of adsorption by up to 0.04 eV (2.1%), a wider cell (where the site was the same) by 0.010 eV (0.5%), and more held layers by 0.02 eV (0.8%), where the percentages are of those energies' mean size.", "method": "Plane-wave PAW DFT in our DFT code. rev-vdW-DF2 made the structures and vibrations, from starts that learned potentials proposed, and r²SCAN+rVV10, optB88-vdW and RPBE are single points on those structures. optB88-vdW is close kin to rev-vdW-DF2, so their agreement shows little, and RPBE has no dispersion, so it binds large fragments too weakly. A star marks what is adsorbed. Each fragment is alone in its cell on a clean face, where a film that grows is crowded and rough. Energies are electronic, with no zero-point energy unless they say so. The slab is W64, with its lowest 32 atoms held, in a cell of 1.14 nm² by 22.5 Å, with a dipole correction. Its k-mesh is 3×3 for structures and 3×3 for energies, which are extrapolated from a Gaussian smearing of 0.2 eV. Each energy had a search for lower electronic states. rev-vdW-DF2's also tested for a magnet, and the other methods have spin only where it found one. Wavenumbers are with the slab held still, so by the reduced mass the stretch of a bond to one of its atoms is too low, by up to about half where that atom is much the lighter. Reactants and products are each at their lowest found, and apart, from runs that aren't among those timed here. Free molecules and solids were relaxed in rev-vdW-DF2 too, in cells and meshes of their own, and each method has one cutoff for them and the slab. Atoms count as bonded within 1.22 times the sum of their covalent radii plus 0.1 Å, and hollows of different stacking aren't told apart.", "search": "The learned potential PET-MAD began 18 scans and 40 guesses with the bonds half made, and refined the lowest, which it also tried at 24 other places. Another learned potential climbed from 32 copies of the lowest tops. DFT tried 2 of the lowest paths, and a lower one may exist. Moves between sites and conformers are taken to be faster than the step. One calculator jumped between all these structures, which is the likely cause of any warning on its trajectory's energy.", "known_errors": ["Against 15 barriers of small molecules on Ru, Rh, Ir and NiAl, derived from measurements (three are those of functionals that match molecular beams, one of them RPBE), the mean absolute error was 0.41 eV (46% of the mean size) in rev-vdW-DF2, 0.50 (55%) in r²SCAN+rVV10, 0.35 (39%) in optB88-vdW and 0.16 (18%) in RPBE. On average rev-vdW-DF2 put the 7 from the gas 0.56 eV (77%) too low, the 5 splittings on the surface 0.29 eV (31%) too low and the 3 recombinations 0.28 eV (22%) too high. In rev-vdW-DF2, 29 differences between them of over 0.2 eV (0.87 on average) were 58% off, and 86% had the right sign. So rev-vdW-DF2 missed our pass mark (0.2 eV and 25%, with differences under 50% off and 85% right in sign). RPBE met it. Trends between faces are barely tested. No measured case had a halogen, a precursor or a large ligand, or was on Mo or a silicide.", "A random 162 steps were searched again on PET-MAD alone, about three times as hard and from another seed. In rev-vdW-DF2 its top was over 0.1 eV lower (about 14% of a typical barrier) in 24, and that much higher in 11. Only 10 of the lower ones were converged saddles that lead to the products, and those were at most 0.5 eV lower.", "As a test of the program alone, VASP made r²SCAN+rVV10 single points on the same structures for 1099 steps of smaller fragments without spin. Its barriers differed from our DFT code's by a mean 0.004 eV (0.6% of their mean size), and by at most 0.03."], "outcome": "The top is a saddle that was converged on DFT's forces, with a negative curvature along its mode. DFT relaxations from its two sides gave the structures before and after it. Those could stop at 0.05 eV/Å, so either may be a shelf and no true minimum.", "top_above_the_reactants_eV": {"rev-vdW-DF2": 0.18, "r²SCAN+rVV10": 0.2, "optB88-vdW": 0.19, "RPBE": 0.18, "range": "0.02 eV, 11% of their mean size (0.02 eV without RPBE)"}, "top_above_the_free_molecule_eV": {"rev-vdW-DF2": -2.31, "r²SCAN+rVV10": -2.85, "optB88-vdW": -2.22, "RPBE": -1.82, "range": "1.03 eV, 45% of their mean size (0.63 eV without RPBE)", "signs": "agree"}, "reaction_energy_eV": {"rev-vdW-DF2": -0.4, "r²SCAN+rVV10": -0.48, "optB88-vdW": -0.38, "RPBE": -0.37, "range": "0.11 eV, 27% of their mean size (0.10 eV without RPBE)", "signs": "agree"}, "rates": {"about": "By transition-state theory, at kT/h over the highest in free energy of the top and the two sides, with no tunnelling, diffusion or count of equivalent paths. Where two fragments meet, a constant is per site, and is to be multiplied by both coverages. The adsorbate's atoms vibrate harmonically on a rigid slab, with imaginary modes and those under 50 cm⁻¹ raised to that, which understates the entropy of what is loosely bound.", "°C": [200, 300, 400], "forward": {"rev-vdW-DF2_zero_point_change_to_the_top_eV": -0.02, "rev-vdW-DF2_prefactor_over_the_top_at_300_°C_per_s": "2.8e+12", "log10_rate_constant_per_s": {"rev-vdW-DF2": [10.7, 11.0, 11.2], "r²SCAN+rVV10": [10.4, 10.8, 11.1], "optB88-vdW": [10.5, 10.9, 11.1], "RPBE": [10.7, 11.0, 11.2], "range": [0.3, 0.2, 0.1], "range_without_RPBE": [0.3, 0.2, 0.1]}}, "backward": {"rev-vdW-DF2_zero_point_change_to_the_top_eV": 0.0, "rev-vdW-DF2_prefactor_over_the_top_at_300_°C_per_s": "2.7e+12", "log10_rate_constant_per_s": {"rev-vdW-DF2": [6.3, 7.4, 8.1], "r²SCAN+rVV10": [5.2, 6.5, 7.4], "optB88-vdW": [6.4, 7.4, 8.2], "RPBE": [6.6, 7.7, 8.4], "range": [1.4, 1.2, 1.0], "range_without_RPBE": [1.2, 0.9, 0.8]}}, "from_the_gas": {"about": "Of an ideal gas that is trapped at every collision, and then either leaves or takes this step, on 15 sites a nm².", "collisions_per_site_and_s_at_10_Pa": [9900.0, 9000.0, 8300.0], "log10_chance_per_collision": {"rev-vdW-DF2": [0.0, 0.0, 0.0], "r²SCAN+rVV10": [0.0, 0.0, 0.0], "optB88-vdW": [0.0, 0.0, 0.0], "RPBE": [0.0, 0.0, 0.0], "range": [0.0, 0.0, 0.0], "range_without_RPBE": [0.0, 0.0, 0.0]}}}, "in_rev-vdW-DF2": {"apart": {"SiF2*": "Si to 4 W; F to 1 W", "F*": "F to 2 W", "SiF*": "Si to 4 W"}, "along_the_path": {"before": {"eV_against_the_top_on_the_structures_mesh": -0.19, "parting_Si2–F3_Å": 1.71, "bonded": "Si to 4 W; F to 1 W"}, "top": {"eV_against_the_top_on_the_structures_mesh": 0.0, "parting_Si2–F3_Å": 2.18, "bonded": "Si to 4 W; F to 1 W"}, "after": {"eV_against_the_top_on_the_structures_mesh": -0.55, "parting_Si2–F3_Å": 3.55, "bonded": "Si to 4 W; F to 2 W"}}, "at_the_top": {"bonds_to_the_slab_Å": {"Si2–W(s)": [2.47, 2.47, 2.76, 2.89], "F3–W(s)": [2.04]}, "own_bonds_Å": {"F1–Si2": 1.6, "Si2–F3": 2.18}, "bader_charge_e": -0.69, "bader_charges_e": {"F1": -0.85, "Si2": 0.88, "F3": -0.72}, "work_function_eV": {"clean": 5.02, "with_it": 5.46}, "d_band_centre_of_the_bonded_atoms_when_clean_eV": 0.0, "largest_move_of_a_slab_atom_Å": 0.18, "wavenumbers_cm-1": "196i 104 110 140 202 237 273 451 870", "structure_Å": "F1 0.00 0.00 3.41; Si2 0.19 -0.14 1.82; F3 1.94 -1.37 2.22; W(s) -0.81 -1.46 -0.01; W(s) -1.67 1.18 0.06; W(s) 2.00 -1.42 0.18; W(s) 1.11 1.25 -0.01"}}, "notes": ["No barrier was sought between the gas and its adsorbed state."], "run_times": ["a search for a fragment's poses with the learned potential PET-MAD (67 atoms): 288 s on 16 vCPUs (AMD EPYC).", "a search for a step's saddles with the learned potential PET-MAD (67 atoms): 521 s on 16 vCPUs (AMD EPYC).", "rev-vdW-DF2 search for a saddle and its ends in our DFT code, with the learned potential PET-MAD choosing the steps (67 atoms): 872 s on 16 vCPUs (AMD EPYC).", "rev-vdW-DF2 relaxation of a slab in our DFT code (64 atoms): 78 s on 16 vCPUs (Intel Xeon).", "rev-vdW-DF2 single point on a slab in our DFT code, with a search for lower electronic states, 3 runs (64 to 67 atoms): 35 to 520 s each on 16 vCPUs (AMD EPYC, Intel Xeon).", "r²SCAN+rVV10 single point on a slab in our DFT code, with a search for lower electronic states, 2 runs (64 to 67 atoms): 142 to 196 s each on 16 vCPUs (AMD EPYC, Intel Xeon).", "optB88-vdW single point on a slab in our DFT code, with a search for lower electronic states, 2 runs (64 to 67 atoms): 35 to 75 s each on 16 vCPUs (AMD EPYC).", "RPBE single point on a slab in our DFT code, with a search for lower electronic states, 2 runs (64 to 67 atoms): 36 to 39 s each on 16 vCPUs (AMD EPYC).", "searches for saddles and their ends with a learned potential, and not DFT (67 atoms): 10 s on one shared H100.", "rev-vdW-DF2 force constants of an adsorbate by finite differences in our DFT code (67 atoms): 939 s on 16 vCPUs (Intel Xeon)."]}